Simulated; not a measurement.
{"formula": "CaGd2O4", "space_group": "Pnma", "property": "orbital make-up of the electronic states", "method": {"name": "r²SCAN, with Löwdin's projections of the states", "program": "our DFT code", "known_error": "In our tests on 61 crystals, our DFT code and VASP agreed within 0.05 eV on a centre and 1 point on a share nine times in ten, but another choice of orbitals often changes a share by 10 to 60% of itself, and typically moves a centre by 0.1 eV, or by 0.3 for an early metal's d and 0.7 for a metal's p."}, "notes": ["Our DFT code projects the states on free atoms' orbitals, made orthogonal by Löwdin's method, and our own script averages over energy, so counts and shares are approximate.", "A shell's centre is the mean energy of the middle 80% of its filled states, over all its element's atoms, and its marks are the means around their 10% and 90% points. Its count includes its share of the bonds, so a formally empty shell has one too.", "What a shell has below the lowest energy that is counted, as in the 2s bands of N, O and F, is left out, so its count can be short.", "r²SCAN puts Gd's filled 4f states about 3 eV too high, and its empty ones too low.", "Energies are from the valence-band top, and states are counted down to −12 eV. A shell may have gaps between its marks, so its centre is a mean and needn't be a level. Weight in a distant band can pull a mark far out, and the centre too.", "The shares of the highest filled and the lowest empty state are means over any states that are degenerate with them. Those within 0.3 eV can differ, since a flatter band nearby can outweigh that state.", "The rest of the states lies in shells that aren't named, such as most elements' outer s, or in no orbital, as between the atoms. Most metals' empty p shells aren't projected on, so their neighbours' counts and shares take in part of that weight.", "The empty d shell of Ca is projected on for the shares, and not for the counts.", "The d shells of Ca and Gd are wide enough to take in part of the neighbours' states, so their weight in the filled states can be too high.", "These states are calculated without spin–orbit coupling, which would split Gd 4f.", "The remaining notes are on the crystal's structure and ground state.", "The gap in r²SCAN is typically 20 to 30% too narrow, by our tests.", "r²SCAN can choose the wrong magnetic order, or give one to a crystal that really has none."], "values": {"filled_shells": {"Gd 5d": {"electrons_per_atom": 1.3, "centre_eV": -2.2, "lower_mark_eV": -3.1, "upper_mark_eV": -1.0}, "Gd 4f": {"electrons_per_atom": 7.1, "centre_eV": -1.99, "lower_mark_eV": -2.5, "upper_mark_eV": -1.1}, "O 2p": {"electrons_per_atom": 5.0, "centre_eV": -1.6, "lower_mark_eV": -2.8, "upper_mark_eV": -0.4}}, "shares_within_0.3_eV_of_the_valence_band_top_percent": {"O 2p": 79, "Gd 4f": 15, "Gd 5d": 2, "Ca 3d": 1, "the rest": 3}, "shares_within_0.3_eV_of_the_conduction_band_bottom_percent": {"Gd 5d": 47, "Ca 3d": 27, "Gd 4f": 12, "O 2p": 10, "the rest": 3}, "shares_of_the_highest_filled_state_percent": {"O 2p": 83, "Gd 4f": 13, "Gd 5d": 1, "Ca 3d": 1, "the rest": 2}, "shares_of_the_lowest_empty_state_percent": {"Gd 5d": 48, "Ca 3d": 32, "O 2p": 10, "Gd 4f": 7, "the rest": 4}}, "structure": {"cell": {"a": 9.758, "b": 3.44, "c": 11.807}, "sites": [["Ca", "4c", 0.2537, 0.25, 0.1467], ["Gd", "4c", 0.0646, 0.25, 0.8828], ["Gd", "4c", 0.0984, 0.25, 0.3919], ["O", "4c", 0.0182, 0.25, 0.2101], ["O", "4c", 0.0661, 0.25, 0.5868], ["O", "4c", 0.2728, 0.25, 0.8055], ["O", "4c", 0.3519, 0.25, 0.5109]], "relaxed_in": "r²SCAN", "starting_structure": "a calculated one from the Alexandria database"}, "ground_state": {"method": "r²SCAN", "program": "our DFT code", "energy_above_hull_meV_per_atom": 75, "magnetic_order": "antiferromagnetic"}, "run_times": {"this_property": ["Our DFT code, r²SCAN single point with density of states, 2 runs (28 atoms, 63 k-points, 480-point k-mesh for the density of states, spin-polarised): 3.3 to 5.0 min each on 16 vCPUs (AMD EPYC).", "Of these, the runs added for the analysis of the shells (methods run: r²SCAN) used 52 vCPU-minutes.", "Of these, the runs added for the analysis of the band edges (methods run: r²SCAN) used 79 vCPU-minutes.", "A calculation may also rest on runs that weren't added for it."]}}